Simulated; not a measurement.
{"formula": "MgRhAu2", "space_group": "P4/mmm", "property": "orbital make-up of the electronic states", "method": {"name": "r²SCAN, with Löwdin's projections of the states", "program": "our DFT code", "known_error": "In our tests on 61 crystals, our DFT code and VASP agreed within 0.05 eV on a centre and 1 point on a share nine times in ten, but another choice of orbitals often changes a share by 10 to 60% of itself, and typically moves a centre by 0.1 eV, or by 0.3 for an early metal's d and 0.7 for a metal's p."}, "notes": ["Our DFT code projects the states on free atoms' orbitals, made orthogonal by Löwdin's method, and our own script averages over energy, so counts and shares are approximate.", "A shell's centre is the mean energy of the middle 80% of its filled states, over all its element's atoms, and its marks are the means around their 10% and 90% points. Its count includes its share of the bonds, so a formally empty shell has one too.", "Energies are from the Fermi level, and states are counted down to −12 eV. A shell may have gaps between its marks, so its centre is a mean and needn't be a level. Weight in a distant band can pull a mark far out, and the centre too.", "Densities of states are of both spins, and are converged to about 5%, except beside narrow peaks and in dips. Those at the Fermi level are averaged over about 0.1 eV, so beside a steep edge they take in its tail.", "The rest of the states lies in shells that aren't named, such as most elements' outer s, or in no orbital, as between the atoms. Most metals' empty p shells aren't projected on, so their neighbours' counts and shares take in part of that weight.", "These states are calculated without spin–orbit coupling, which would split Au 5d."], "structure": {"cell": {"a": 3.998, "c": 4.02}, "sites": [["Mg", "1a", 0, 0, 0], ["Rh", "1c", 0.5, 0.5, 0], ["Au", "2e", 0, 0.5, 0.5]], "relaxed_in": "r²SCAN", "starting_structure": "a calculated one from the Alexandria database"}, "values": {"filled_shells": {"Rh 4d": {"electrons_per_atom": 8.7, "centre_eV": -1.57, "lower_mark_eV": -4.6, "upper_mark_eV": -0.5}, "Au 5d": {"electrons_per_atom": 9.7, "centre_eV": -4.58, "lower_mark_eV": -6.0, "upper_mark_eV": -2.3}}, "states_at_the_fermi_level_per_eV_per_atom": 0.52, "mean_states_per_eV_per_atom_in_ranges_from_the_fermi_level": {"−1.5 to 0 eV": 1.31, "−0.3 to 0 eV": 0.64, "0 to 0.3 eV": 0.44, "0 to 1.5 eV": 0.25}, "shares_at_the_fermi_level_percent": {"Rh 4d": 58, "Au 5d": 13, "the rest": 29}, "states_at_the_fermi_level_per_eV_per_atom_of_its_element": {"Rh 4d": 1.21, "Au 5d": 0.14}}, "ground_state": {"method": "r²SCAN", "program": "our DFT code", "energy_above_hull_meV_per_atom": 24, "magnetic_order": "none"}, "notes_on_the_results": {"notes": ["Within 1.5 eV of the Fermi level the density of states, per eV and atom and averaged over about 0.1 eV, is highest (2.29) at −1.20 eV. It stays above half of that from −1.53 to −0.68 eV, which reaches beyond those 1.5 eV. Within 1.5 eV of the Fermi level it is lowest (0.17) at +1.30 eV."]}, "run_times": {"this_property": ["Our DFT code, r²SCAN single point with density of states (4 atoms, 9×9×9 k-mesh, 4,624-point k-mesh for the density of states): 22 s on 4 vCPUs (AMD EPYC)."]}}